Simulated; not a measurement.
{"formula": "Rb3UPu3S8", "space_group": "R-3m", "property": "electric field gradients and quadrupole couplings", "method": {"name": "r²SCAN+rVV10", "program": "dft", "known_error": "In our tests on 74 crystals, none a known magnet or with a U, 83 quadrupole couplings lay typically 10% from the measured ones, but small ones can be far off, and in four salts with nearly degenerate d orbitals Fe's Mössbauer splittings were mostly 1.6 to 3 times too large."}, "notes": ["The gradients are for atoms at rest. Vzz is the tensor's principal value of largest size. A coupling is the size of eQVzz/h, for the isotope's tabulated quadrupole moment Q (Stone, IAEA, INDC(NDS)-0833, 2021). A site's number counts its element's sites in the structure's order.", "Spin–orbit coupling is left out, which can move the gradients at and beside U and Pu. In our tests it moved some heavy elements' by next to nothing, and Bi's in Bi₂Se₃ by over half.", "The remaining notes are on the crystal's structure and ground state.", "A partly filled 5f shell has several states in r²SCAN, and a calculation can end in one that is up to 0.1 eV per atom above the lowest, with another gap and another ranking of the magnetic orders.", "The ground state's moments on uranium and plutonium are the spins alone, without the orbital moments that spin–orbit coupling brings. The real moments on uranium and plutonium, and their order, may be quite different, or they may vanish.", "r²SCAN puts the filled 5f levels of uranium and plutonium too high and the empty ones too low, so the real gap may be much wider than r²SCAN's.", "r²SCAN+rVV10 can choose the wrong magnetic order, or give one to a crystal that really has none."], "caution": "The crystal's structure or ground state is in some doubt; see the notes after the results.", "values": {"sites": {"Rb": {"Vzz_1e21_V_per_m2": -5.48, "asymmetry": 0.35, "Vzz_axis": "along c", "isotope": "87Rb", "quadrupole_coupling_size_MHz": 17.7, "highest_NQR_line_MHz": 9.02}, "U": {"Vzz_1e21_V_per_m2": null}, "Pu": {"Vzz_1e21_V_per_m2": null}, "S1": {"Vzz_1e21_V_per_m2": 0.43, "asymmetry": 0.17, "isotope": "33S", "quadrupole_coupling_size_MHz": 0.715, "highest_NQR_line_MHz": 0.359}, "S2": {"Vzz_1e21_V_per_m2": -0.8, "asymmetry": 0.76, "isotope": "33S", "quadrupole_coupling_size_MHz": 1.35, "highest_NQR_line_MHz": 0.737}}}, "structure": {"cell": {"a": 8.241, "c": 22.958}, "sites": [["Rb", "9d", 0.5, 0, 0.5], ["U", "3a", 0, 0, 0], ["Pu", "9e", 0.5, 0, 0], ["S", "6c", 0, 0, 0.2689], ["S", "18h", 0.1619, 0.8381, 0.0629]], "relaxed_in": "r²SCAN+rVV10", "starting_structure": "a calculated one from the Alexandria database"}, "ground_state": {"method": "r²SCAN+rVV10", "program": "dft", "energy_above_hull_meV_per_atom": 6, "magnetic_order": "ferromagnetic", "kind_of_order_is_decided_in_this_method": false}, "notes_on_the_results": {"notes": ["In 10²¹ V/m², Vzz comes out as +14.6 (asymmetry 0.66) at U and +21.2 (asymmetry 0.14) at Pu. That isn't given as a value, since the f shell may be partly filled, and this calculation can't be relied on for which of its orbitals are filled.", "The gradients are those of the magnetic state, whose order, uneven filling of the orbitals or slight distortion can give a site a gradient or an asymmetry that the structure's symmetry forbids. Where it makes a site's atoms differ, the largest is given. Vzz runs from +19.4 to +21.2 at Pu and from −0.80 to −0.51 at S2. An NQR line leaves out the hyperfine field of that order, which would split it.", "The remaining notes are on the crystal's structure and ground state.", "A distortion to a lower symmetry shifts atoms by up to 0.02 Å, which is averaged out in the structure that is given."]}, "run_times": {"this_property": ["r²SCAN+rVV10 single point with electric field gradients, with its SCF unconverged, 2 runs (30 atoms, 108 k-points, spin-polarised): 14 to 21 min each on 16 vCPUs.", "r²SCAN+rVV10 single point with electric field gradients (30 atoms, 108 k-points, spin-polarised): 45 min on 32 vCPUs (Intel Xeon).", "Together these used 33 vCPU-hours."]}}